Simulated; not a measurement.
{"formula": "Mg2Co3Si", "space_group": "P6_3/mmc", "property": "relaxed structure and formation energy", "method": {"name": "r²SCAN", "program": "dft", "known_error": "On magnetic metals in our tests, it missed measured formation enthalpies by 0.08 eV per atom and volumes by 2% on average. Its competing phases and elements may have used any of our builds. Put on one zero, their energies agreed within 0.13 meV per atom in nine of ten, but about one magnetic run in fifty ended in another state."}, "notes": ["A learned potential took the relaxation's first steps, and DFT finished it. No distortion of lower symmetry was looked for, except any that an order of spins or orbitals brings, so the crystal may be unstable against one.", "The hull is built from a list of measured and predicted phases of these elements, in the same method. Most of those were relaxed by a learned potential and then loosely by DFT, which in a few left the potential's cell as it was.", "In our tests the cohesive energies of 22 transition metals missed by 0.4 eV per atom on average, and a compound carries its elements' errors in proportion.", "The states at the Fermi level are averaged over about 0.1 eV.", "The formation energy is relative to hcp Mg, ferromagnetic fcc Co (lower in r²SCAN than its usual form) and diamond Si.", "r²SCAN puts the magnetic metals Cr, Fe and Co too low in energy beside many of their compounds, so one that has been made can seem unstable, most of all where that element is among its competing phases. In our tests, the formation energies of CoSb, Co₂P, Zr₂Co, HfCo₂, FeGe, FeSi and Cr₃Si lay about 0.1 to 0.2 eV per atom above measured ones, but those of Pt's alloys with Cr or Fe (CrPt₃, FePt, FePt₃ and Fe₃Pt) lay about as far below.", "r²SCAN can give a metal moments that are too large, or that the real one lacks, and can choose the wrong order."], "values": {"formation_energy_eV_per_atom": -0.195, "energy_above_hull_meV_per_atom": 0, "cohesive_energy_eV_per_atom": 3.91, "band_gap_eV": 0.0, "states_at_fermi_level_per_eV_per_atom": 0.62, "unenhanced_sommerfeld_coefficient_mJ_per_K2_per_mol_of_atoms": 1.46, "density_g_per_cm3": 5.31, "volume_Å3_per_atom": 13.22, "magnetic_order": "antiferromagnetic", "kind_of_order_is_decided_in_this_method": true, "net_moment_μB_per_formula_unit": 0.0, "dimensions_of_bonding": 3, "is_polar": false, "nearest_neighbours_Å": {"Co–Co": 2.37, "Co–Si": 2.41, "Mg–Co": 2.79}, "neighbours": {"Mg": "9 Co (3 at 2.79 and 6 at 2.83 Å), 3 Si at 2.86 Å and 4 Mg (1 at 2.87 and 3 at 2.98 Å)", "Co": "4 Co (2 at 2.37 and 2 at 2.50 Å), 2 Si at 2.41 Å and 6 Mg (2 at 2.79 and 4 at 2.83 Å) [icosahedron]", "Si": "6 Co at 2.41 Å and 6 Mg at 2.86 Å [icosahedron]"}, "shortest_distances_of_other_pairs_Å": {"Si–Si": 3.86}, "lowest_mixture_of_other_formulas": [{"formula": "Mg6Co16Si7", "space_group": "Fm-3m", "share_of_atoms": 0.691, "formation_energy_eV_per_atom": -0.249, "structure_is_by_analogy": true}, {"formula": "Mg", "share_of_atoms": 0.191}, {"formula": "Co", "share_of_atoms": 0.119}], "energy_above_that_mixture_meV_per_atom": -23}, "structure": {"cell": {"a": 4.872, "c": 7.718}, "sites": [["Mg", "4f", "1/3", "2/3", 0.0643], ["Co", "6h", 0.8291, 0.6582, 0.25], ["Si", "2a", 0, 0, 0]], "relaxed_in": "r²SCAN", "before_relaxation": {"source": "a calculated one from the Alexandria database", "space_group": "P6_3/mmc", "cell": {"a": 4.947, "c": 7.444}, "sites": [["Mg", "4f", "1/3", "2/3", 0.0647], ["Co", "6h", 0.8287, 0.6574, 0.25], ["Si", "2a", 0, 0, 0]]}}, "notes_on_the_results": {"notes": ["Another structure of this formula, one built by analogy with a form of Mg₂Ni₃Si, in space group R-3m, lies 4 meV per atom below the crystal, which counts as a tie, and has nearly the same volume."]}, "run_times": {"relaxation_and_ground_state": ["The learned potential PET-OMat, first guess at the structure, which DFT may not use (12 atoms): 7 s on 4 vCPUs (AMD EPYC).", "r²SCAN single point, 5 runs (12 atoms): from 11 s (320 k-points, light settings) to 30 s (320 k-points, spin-polarised, light settings) on 4 vCPUs (Intel Xeon), summing to 82 s.", "r²SCAN single point, 13 runs (spin-polarised): from 7 s (24 atoms, 192 k-points, light settings) to 41 s (12 atoms, 320 k-points, light settings) on 16 vCPUs, summing to 4.4 min.", "r²SCAN relaxation, 5 runs (spin-polarised): from 20 s (12 atoms, 320 k-points, 7 steps) to 56 s (24 atoms, 128 k-points, 5 steps) on 16 vCPUs (Intel Xeon), summing to 2.7 min.", "r²SCAN single point with band energies (12 atoms, 700 k-points, bands at 138 k-points, spin-polarised): 37 s on 16 vCPUs (Intel Xeon).", "Together these used 2.2 vCPU-hours."]}}